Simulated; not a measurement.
{"formula": "La3ZnO", "space_group": "Imma", "property": "surface energy and work function", "of": {"face": "(0 1 1)", "termination": "half a plane of O, with La at 1.01 Å beneath it as cut"}, "method": {"name": "r²SCAN+rVV10 on a slab", "program": "dft", "known_error": "In our r²SCAN tests, work functions were 0.2 eV too low on average and up to 0.7 (37 faces of 16 crystals), and five elements' mean surface energies within 21% of measurement; compounds' are untested."}, "notes": ["The surface stress is rough: in our test on one face of a metal, it went from 0.8 to 1.9 N/m with the mesh and the thickness.", "The cut leaves half of one plane on each side, and a face that ends in a whole plane can have very different values.", "The slab is bare and stoichiometric. A learned potential (PET-OMat) chose its cut and starting positions, from which r²SCAN+rVV10 relaxed it, with its middle held. A reconstruction may have been missed, and no other thickness was tried."], "structure": {"cell": {"a": 7.172, "b": 9.995, "c": 6.932}, "sites": [["La", "4e", 0, 0.25, 0.072], ["La", "8g", 0.25, 0.5342, 0.25], ["Zn", "4e", 0, 0.25, 0.513], ["O", "4a", 0, 0, 0]], "relaxed_in": "r²SCAN+rVV10", "starting_structure": "a calculated one from the Alexandria database", "slab": {"atoms": 60, "thickness_A": 17.1, "surface_cell": {"a": 7.06, "b": 12.36, "gamma": 91.0}}}, "values": {"surface_energy_J_per_m2": 1.15, "work_function_eV": 3.11, "tensile_surface_stress_averaged_over_directions_N_per_m": 1.2, "outer_atoms_move_out_from_slab_middle_A": {"O": -0.44}}, "ground_state": {"method": "r²SCAN+rVV10", "program": "dft", "energy_above_hull_meV_per_atom": 14, "magnetic_order": "none"}, "notes_on_the_results": {"notes": ["The cut breaks 13.8 La–La (3.53 to 3.58 Å), 13.8 La–Zn (3.06 to 3.82 Å) and 6.9 La–O (2.52 to 2.55 Å) bonds per nm², for the two new faces together.", "Another cut of this face gives 1.15 J/m², as the mean of its two sides."]}, "run_times": {"this_property": ["The learned potential PET-OMat, first guess at the structure, which DFT may not use (10 atoms): 9 s on 4 vCPUs (AMD EPYC).", "The learned potential PET-OMat, screening and relaxations of candidate slabs, 3 runs (at most 112 atoms): from 83 s (1 face) to 5.4 min (12 faces) on 16 vCPUs (AMD EPYC), summing to 8.8 min.", "r²SCAN+rVV10 relaxation in a fixed cell, 5 runs (cell with vacuum): from 86 s (30 atoms, 36 k-points, 6 steps) to 3.4 min (60 atoms, 18 k-points, 9 steps) on 16 vCPUs, summing to 12 min.", "r²SCAN+rVV10 single point, 8 runs: from 31 s (10 atoms, 768 k-points) to 4.1 min (60 atoms, 40 k-points, cell with vacuum) on 16 vCPUs, summing to 15 min.", "r²SCAN+rVV10 single point, 2 runs (10 atoms): 59 s (896 k-points) and 2.3 min (768 k-points) on 4 vCPUs (Intel Xeon).", "Together these used 9.9 vCPU-hours.", "These runs were for 5 cuts of its faces together."]}}